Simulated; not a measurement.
{"formula": "Ag2Au3In", "space_group": "Cmmm", "property": "optical response and colour of a metal", "method": {"name": "r²SCAN", "program": "dft", "known_error": "In our tests on 21 metals, its reflectance near 633 nm missed the measured one by 4 percentage points in the median, but by 19 to 28 in copper, TiN and AuAl₂, and in an earlier test by 38 in VN."}, "notes": ["The spectrum is that of independent particles, without local fields or spin–orbit coupling. The free electrons' damping isn't calculated, but taken as 0.1 eV. The transitions between bands are smeared by 0.1 eV, and their lifetimes, which would smooth peaks and dips, are left out.", "A reflectance is a flat surface's at normal incidence, and the colour is that of its mirror reflection in daylight. They and ε are means over polarisations. The film is free-standing and has that mean ε, and the sunlight is AM1.5G. The sphere is far smaller than the wavelength, and a value for a range is a mean over photon energy.", "r²SCAN puts the filled d bands of Ag and Au too high, so any transitions from them begin too low, in a true metal by some tenths of an eV.", "The lowest plasmon is taken as the first energy at which ε₁ rises through zero with an ε₂ under 2, or under 5 if that zero is sharp."], "structure": {"cell": {"a": 4.3, "b": 12.947, "c": 7.809}, "sites": [["Ag", "2a", 0, 0, 0], ["Ag", "2d", 0, 0, 0.5], ["Ag", "4i", 0, 0.3313, 0], ["Au", "4l", 0, 0.5, 0.2409], ["Au", "8n", 0, 0.1672, 0.251], ["In", "4j", 0, 0.3422, 0.5]], "relaxed_in": "r²SCAN", "starting_structure": "a calculated one from the Alexandria database"}, "values": {"unscreened_plasma_energy_of_free_electrons_eV": 7.78, "least_unscreened_plasma_energy_over_polarisations_eV": 7.62, "polarisation_of_plasmon_and_onset": "none, as they are those of the mean ε", "lowest_plasmon_eV": null, "interband_onset_eV": null, "reflectance_percent": {"450 nm": 66, "550 nm": 77, "633 nm": 79, "650 nm": 80}, "permittivity_at_633_nm": {"ε1": -16, "ε2": 9.4}, "interband_ε2": {"0.5 eV": 88, "0.75 eV": 33, "1 eV": 19, "1.25 eV": 10, "1.5 eV": 7.0, "2 eV": 8.6, "3 eV": 5.2, "5 eV": 4.2}, "plasmonic_quality_−ε1/ε2_at_633_nm": 1.7, "colour_CIELAB": {"L*": 90, "a*": -3, "b*": 8, "C*": 9}, "sunlight_absorbed_by_an_opaque_piece_percent": 17, "daylight_through_a_10_nm_film_percent": 36, "width_of_hyperbolic_range_eV": 0.0, "absorption_of_a_small_sphere_in_water_um2_per_um3": {"400 to 700 nm": 26, "700 to 1350 nm": 1.5}, "mean_interband_ε2_from_800_to_2500_nm": 25}, "ground_state": {"method": "r²SCAN", "program": "dft", "energy_above_hull_meV_per_atom": 39, "magnetic_order": "none"}, "notes_on_the_results": {"notes": ["The free electrons' plasma energy is 7.78 eV (8.0 along a, 7.6 along b and 7.7 along c). The mean ε₁ first rises through zero at 8.25 eV, but with an ε₂ of 2.7 that is too damped to count as a plasmon. With such a loss a zero counts only if its width is under a fifth of its energy, and this one's width is more than that energy. The mean ε has no plasmon up to 23 eV.", "The mean ε₂ of the transitions between bands is already over 1 at 0.3 eV, the lowest energy that is looked at, so no onset is given.", "At 633 nm, depending on the polarisation, it reflects 80% along a, 80% along b and 78% along c, a contrast of 2 points.", "The absorption of a small sphere of it in water has no strong, clear peak between 0.5 and 5 eV, but rises to 92 μm² per μm³ by 5 eV. The sphere's plasmon needs ε₁ near −3.5 and a small ε₂.", "From 6.25 eV to 6.75 eV, ε₁ is negative for one polarisation and positive for another, and that is the widest of several such stretches. But to count as hyperbolic it has to be larger in size than ε₂ in both, and no such range is 0.05 eV wide. Within that stretch it comes nearest at 6.44 eV, where ε is −0.02 + 3.7i along a, 0.04 + 3.7i along b and −0.18 + 3.8i along c.", "The remaining notes are on the crystal's structure and ground state.", "The crystal's relaxation began in space group P2/m with 12 atoms in the primitive cell, and ended within 0.03 Å of the higher symmetry of space group Cmmm."]}, "run_times": {"this_property": ["r²SCAN single point with independent-particle optics (12 atoms, 280 k-points, 140-point k-mesh for the optics, 175 bands, k·p interpolation between the k-points): 74 s on 16 vCPUs (AMD EPYC)."]}}